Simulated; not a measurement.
{"formula": "PtSc6Se5", "space_group": "C2/m", "property": "Bader charges", "method": {"name": "r²SCAN, with Bader's analysis of the density", "program": "our DFT code", "known_error": "In our tests on over 100 crystals, our DFT code's and VASP's mean charges of an element differed by 0.01 e in the median, and by about 0.3 e at most, in perchlorates, where our DFT code's match a calculation with all the electrons."}, "notes": ["A Bader charge is not an oxidation state: in a salt it's usually smaller, and in an alloy it also counts how the atoms share the space.", "Our own script averages the atoms' charges, and gives any maximum of the density on a bond between two like atoms of a non-metal or metalloid to those atoms.", "Electrons between the atoms, as in an electride, count as an atom's unless the density has a maximum there.", "The values leave out spin–orbit coupling."], "values": {"mean_charges_e": {"Pt": -2.58, "Sc": 1.64, "Se": -1.45}, "mean_basin_volumes_Å3": {"Pt": 33.2, "Sc": 11.3, "Se": 29.8}}, "structure": {"cell": {"a": 6.741, "b": 11.674, "c": 6.734, "beta": 109.53}, "sites": [["Pt", "2a", 0, 0, 0], ["Sc", "4i", 0.2358, 0, 0.7602], ["Sc", "8j", 0.2356, 0.1578, 0.2366], ["Se", "2d", 0, 0.5, 0.5], ["Se", "4g", 0, 0.3343, 0], ["Se", "4h", 0, 0.1738, 0.5]], "relaxed_in": "r²SCAN", "starting_structure": "a calculated one from the Alexandria database"}, "ground_state": {"method": "r²SCAN", "program": "our DFT code", "energy_above_hull_meV_per_atom": 2, "magnetic_order": "none"}, "run_times": {"this_property": ["Our DFT code, r²SCAN single point with Bader charges (12 atoms, 360 k-points): 18 s on 16 vCPUs (AMD EPYC)."]}}